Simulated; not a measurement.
{"material": "amorphous SiO₂/largely crystalline HfO₂ with an oxide layer of V, at 10.9×10¹⁴ cations/cm²", "family": "thinner and thicker dipole layers between amorphous silica and largely crystalline hafnia", "design": {"dopant": "V", "codopant": null, "share": 50, "cations": 12}, "added_cations_1e14_per_cm2": {"V": 10.88}, "method": "Learned potentials made this structure. NEP89 quenched the two films, and PET-MAD relaxed them, and then, with every mass set to 25 u, melted the middle of the stack at 5000 K, held it at 3200 K for 4.5 ps, cooled it to 1400 K in 9 ps and then to 100 K, and relaxed it. r²SCAN at 500 eV (PAW, Γ point, dipole correction) then relaxed it for up to 12 steps, towards 0.12 eV/Å. Atoms tagged 0 stayed where the potentials put them, and those tagged 2 moved as one body. The undoped stacks' and crystalline oxides' values were calculated beforehand in the DFT code, with the same PAW files. A threshold shift is the vacuum step of a blank, which is the same stack with a layer of HfO₂, less this stack's. Each film's order is measured by the strongest Bragg peak of its outermost 12 cations, which is 1 in a perfect crystal. With only that many atoms, even a glass has a sizeable peak by chance. They are mostly atoms that are held during the melt, so either film can be less ordered nearer the layer. A cell counts only if a chain of bonds to oxygen joins the silica to the hafnia. By our own rule, a bond is within 1.25 times the sum of two covalent radii, or 3.1 Å for Ag, Cd, Hg, Tl, Pb, Bi and Po. This test wasn't applied to the blank's cells, or to those of the check against measurements. The blank's layer has as many cations as this one. What HSE06 adds to the blank is taken from a blank with eight.", "check_against_measurements": "At this dose the method failed its check. With La, Al and Y, mean shifts from the blank were 0.37 V off, where predicting no shift gives 0.29, though the three came out in the measured order. From the stack with no layer, which wasn't the check's zero, they were 0.20 V off. The measured values were interpolated or scaled from other doses, and the other elements and quantities are unchecked at this one. No measured shift was compared for V.", "limits": "There is no silicon channel, gate metal or fixed charge, and the layer was put at the interface by hand. The potentials have no explicit long-range electrostatics. PET-MAD's energies favour large dipoles more than r²SCAN's do, so it probably exaggerates differences between layers. The slab's free faces can set its gap. The melt's height is fixed by an assumed volume for each oxide, which the added thickness mostly repeats.", "zero_of_the_shifts": "The blank only adds HfO₂ to HfO₂, which should shift nothing, yet its vacuum step lies 0.41 ± 0.05 V from that of the stack with no layer, for an unknown cause. So the zero of these shifts is unsure by about that much, and those from the blank were mostly more negative than the measured ones.", "threshold_shift_of_all_cells_V": {"mean": -0.652, "standard_error": 0.079, "cells": 111, "mean_from_the_stack_with_no_layer": -0.259}, "r2SCAN": {"vacuum_step_hafnia_less_silica_eV": 0.087, "slab_gap_eV": 0.846, "highest_filled_state_shares": {"Si": 0.0, "O": 0.96, "Hf": 0.04, "V": 0.0}, "lowest_empty_state_shares": {"Si": 0.01, "O": 0.26, "Hf": 0.0, "V": 0.73}, "threshold_shift_V": -1.81, "largest_force_left_eV_per_angstrom": 0.116, "dopants": {"V": {"effective_coordination_number": 3.73, "oxygen_bond_angstrom": 1.72, "share_of_its_oxygens_on_Si": 0.19, "share_of_its_oxygens_on_Hf": 0.45}}, "strongest_Bragg_peak_of_the_outermost": {"Hf": 1.0, "Si": 0.57}, "fewest_bonds_to_cut_to_part_the_films": 6, "Si_O_Si_bridges": 44, "oxygens_on_one_Si": 8, "O_O_bonds": 0}, "structure_from_the_learned_potentials": {"cell_angstrom": [10.5, 10.5, 32.0], "elements": "Si Si O O Si O O Si O Si Si Si O O O O Si Si O O O O Si O O O O O Si O Si O O O O O Si O Si O Si O O O O O O O O O Si O Si Si Si Si O Si O O O O O Si Si O O O O O O Si O O O O O O Hf O O O O O Hf O O Hf O Hf O O Hf O O O Hf Hf O Hf Hf O O Hf O O O O Hf Hf O Hf Hf Hf O O O O Hf O O O O O O O Hf O Hf Hf O O Hf O O O O Hf Hf Hf O Hf O O O V O V V O O O O O O V O O O O O O O O O O O V O O O V O O O O O O V V V O O V V V", "tags": "100111101110010111010010101001011010100111000111111010001110000100111010112212212112222221111121121222211212222121211112221111112122212121211122111111111111111111111111111111111111111111", "positions_angstrom": [[7.071, 4.405, 12.494], [10.06, 7.42, 6.443], [2.42, 7.739, 7.581], [3.722, 7.632, 9.672], [0.799, 0.583, 12.226], [0.803, 3.449, 9.616], [6.035, 6.4, 9.491], [6.4, 3.985, 6.989], [6.035, 10.436, 10.929], [3.309, 1.192, 13.752], [8.806, 2.454, 11.519], [7.18, 6.887, 6.136], [9.618, 8.591, 7.495], [4.22, 1.109, 12.414], [2.889, 2.609, 8.505], [0.542, 8.732, 9.531], [0.438, 4.426, 10.813], [7.402, 5.48, 9.485], [6.654, 5.325, 6.047], [0.633, 5.963, 10.304], [2.307, 5.9, 5.786], [6.117, 7.909, 5.406], [4.561, 6.317, 10.207], [0.992, 3.598, 6.979], [4.163, 4.719, 10.015], [8.722, 7.001, 5.577], [7.926, 0.634, 15.244], [6.251, 1.048, 8.553], [8.091, 9.01, 7.859], [5.621, 4.232, 13.191], [3.432, 8.661, 8.431], [1.452, 0.323, 10.774], [3.993, 2.282, 14.718], [0.709, 1.144, 8.427], [7.077, 4.718, 10.914], [4.889, 4.062, 7.559], [10.179, 7.287, 10.117], [2.571, 5.163, 8.26], [4.986, 8.916, 6.031], [1.897, 7.524, 12.586], [1.279, 10.272, 9.24], [9.901, 7.782, 11.624], [0.806, 8.001, 5.539], [0.138, 6.085, 7.204], [6.625, 2.439, 6.408], [8.005, 9.383, 20.864], [8.054, 1.588, 10.388], [9.418, 3.893, 11.061], [9.992, 1.531, 12.124], [8.754, 6.494, 9.596], [3.533, 7.683, 12.59], [2.778, 10.134, 8.424], [0.398, 8.102, 12.863], [1.266, 2.675, 8.314], [3.678, 4.028, 8.625], [6.469, 0.862, 6.928], [4.351, 6.512, 11.811], [5.048, 10.237, 12.172], [7.79, 2.942, 12.694], [7.447, 4.266, 8.188], [7.717, 10.283, 6.872], [4.834, 8.659, 7.637], [3.55, 8.438, 5.344], [7.068, 0.434, 9.818], [1.484, 5.181, 7.034], [7.299, 7.582, 7.622], [1.883, 3.802, 14.803], [7.925, 9.613, 9.352], [8.404, 9.339, 13.26], [5.354, 0.035, 6.003], [3.955, 9.093, 11.884], [2.321, 7.546, 5.966], [5.037, 4.419, 22.764], [4.023, 10.26, 18.865], [3.643, 4.385, 26.605], [6.088, 7.88, 26.652], [7.936, 0.929, 22.992], [6.408, 6.128, 24.84], [7.525, 0.88, 25.12], [9.833, 8.865, 18.489], [3.687, 6.124, 24.644], [10.391, 1.021, 22.632], [10.325, 7.942, 22.716], [8.942, 9.627, 24.643], [7.526, 4.379, 25.126], [8.896, 7.88, 26.601], [3.642, 0.88, 26.595], [2.277, 7.877, 25.122], [6.083, 0.875, 26.645], [6.251, 8.169, 17.259], [5.008, 0.71, 22.404], [8.241, 3.001, 20.669], [9.185, 9.767, 22.519], [10.069, 4.694, 14.074], [8.89, 0.882, 26.597], [3.243, 7.329, 20.704], [9.357, 6.173, 22.59], [10.19, 6.127, 26.229], [4.594, 7.696, 18.46], [2.277, 4.379, 25.126], [4.942, 9.625, 26.224], [6.407, 2.63, 24.838], [1.162, 9.628, 24.842], [1.336, 8.052, 21.268], [4.147, 4.946, 15.318], [6.087, 4.375, 26.656], [8.703, 2.462, 17.321], [8.936, 2.633, 24.644], [4.939, 6.126, 26.232], [2.273, 0.88, 25.124], [3.686, 2.636, 24.646], [6.604, 4.411, 21.342], [7.528, 7.877, 25.126], [4.035, 2.582, 22.528], [1.158, 6.127, 24.835], [5.554, 2.737, 21.032], [2.517, 7.822, 23.002], [7.805, 7.931, 22.982], [9.195, 2.629, 22.548], [8.894, 4.385, 26.602], [3.69, 9.625, 24.64], [1.156, 2.628, 24.835], [2.51, 1.063, 23.036], [5.167, 7.714, 22.773], [10.297, 4.379, 22.859], [7.739, 4.244, 23.0], [1.428, 0.91, 21.241], [8.021, 6.078, 21.134], [10.189, 9.627, 26.231], [3.938, 6.099, 22.308], [0.838, 7.875, 26.652], [0.833, 0.88, 26.653], [4.939, 2.628, 26.231], [5.5, 6.042, 20.891], [0.837, 4.376, 26.652], [1.853, 8.588, 19.037], [3.646, 7.878, 26.594], [4.075, 9.41, 22.618], [10.188, 2.628, 26.229], [6.688, 7.712, 21.264], [0.661, 2.923, 21.009], [4.984, 0.873, 20.29], [6.413, 9.626, 24.832], [8.936, 6.13, 24.643], [1.199, 0.761, 19.099], [8.037, 2.164, 19.074], [2.212, 7.879, 15.954], [8.332, 9.274, 19.042], [5.009, 3.759, 14.79], [10.142, 7.355, 14.138], [7.321, 4.278, 18.555], [2.994, 10.272, 14.393], [7.305, 7.793, 19.087], [2.183, 10.22, 16.938], [8.88, 0.786, 19.364], [9.108, 5.956, 14.469], [8.65, 5.529, 16.101], [2.71, 9.743, 21.182], [5.24, 9.252, 20.734], [6.382, 3.62, 15.932], [10.17, 0.225, 16.772], [6.226, 6.111, 16.97], [6.479, 1.579, 18.982], [7.372, 9.837, 17.74], [1.222, 4.086, 12.193], [4.053, 7.738, 14.109], [0.202, 9.714, 21.054], [0.805, 3.308, 13.812], [7.306, 8.239, 15.453], [2.445, 4.318, 22.996], [4.775, 9.101, 16.332], [3.372, 8.804, 15.38], [10.221, 2.245, 14.875], [3.257, 1.858, 20.725], [5.852, 9.951, 13.551], [7.799, 5.639, 13.343], [2.754, 4.781, 20.732], [1.776, 1.605, 13.156], [7.364, 9.623, 14.409], [9.263, 1.387, 16.059], [3.674, 8.661, 19.44], [0.551, 9.718, 13.026], [0.542, 6.066, 21.158], [1.06, 9.981, 18.053], [1.326, 4.45, 21.52], [7.209, 4.789, 16.981]]}, "structure_after_r2SCAN": {"cell_angstrom": [10.5, 10.5, 32.0], "elements": "Si Si O O Si O O Si O Si Si Si O O O O Si Si O O O O Si O O O O O Si O Si O O O O O Si O Si O Si O O O O O O O O O Si O Si Si Si Si O Si O O O O O Si Si O O O O O O Si O O O O O O Hf O O O O O Hf O O Hf O Hf O O Hf O O O Hf Hf O Hf Hf O O Hf O O O O Hf Hf O Hf Hf Hf O O O O Hf O O O O O O O Hf O Hf Hf O O Hf O O O O Hf Hf Hf O Hf O O O V O V V O O O O O O V O O O O O O O O O O O V O O O V O O O O O O V V V O O V V V", "tags": "100111101110010111010010101001011010100111000111111010001110000100111010112212212112222221111121121222211212222121211112221111112122212121211122111111111111111111111111111111111111111111", "positions_angstrom": [[7.135, 4.474, 12.491], [10.06, 7.42, 6.443], [2.42, 7.739, 7.581], [3.714, 7.644, 9.674], [0.896, 0.715, 12.207], [0.738, 3.475, 9.563], [6.028, 6.414, 9.474], [6.4, 3.985, 6.989], [6.191, 10.594, 10.988], [3.406, 1.288, 13.75], [8.881, 2.55, 11.482], [7.18, 6.887, 6.136], [9.618, 8.591, 7.495], [4.316, 1.234, 12.404], [2.889, 2.609, 8.505], [0.539, 8.793, 9.512], [0.497, 4.506, 10.746], [7.41, 5.521, 9.478], [6.654, 5.325, 6.047], [0.666, 6.035, 10.215], [2.307, 5.9, 5.786], [6.117, 7.909, 5.406], [4.563, 6.338, 10.222], [0.992, 3.598, 6.979], [4.156, 4.739, 10.014], [8.722, 7.001, 5.577], [8.263, 0.783, 15.127], [6.251, 1.048, 8.553], [8.091, 9.01, 7.859], [5.708, 4.318, 13.232], [3.432, 8.661, 8.431], [1.534, 0.382, 10.76], [4.057, 2.4, 14.724], [0.709, 1.144, 8.427], [7.102, 4.76, 10.902], [4.889, 4.062, 7.559], [10.2, 7.351, 10.106], [2.571, 5.163, 8.26], [4.986, 8.916, 6.031], [2.004, 7.7, 12.526], [1.3, 10.301, 9.249], [9.987, 7.827, 11.626], [0.806, 8.001, 5.539], [0.138, 6.085, 7.204], [6.625, 2.439, 6.408], [8.457, 9.647, 20.735], [8.18, 1.69, 10.296], [9.484, 4.021, 11.101], [10.092, 1.655, 12.075], [8.755, 6.566, 9.6], [3.65, 7.816, 12.6], [2.778, 10.134, 8.424], [0.503, 8.244, 12.827], [1.266, 2.675, 8.314], [3.678, 4.028, 8.625], [6.469, 0.862, 6.928], [4.398, 6.583, 11.821], [5.178, 10.376, 12.206], [7.841, 2.998, 12.649], [7.447, 4.266, 8.188], [7.717, 10.283, 6.872], [4.834, 8.659, 7.637], [3.55, 8.438, 5.344], [7.159, 0.516, 9.807], [1.484, 5.181, 7.034], [7.299, 7.582, 7.622], [2.076, 4.077, 14.643], [7.961, 9.654, 9.34], [8.475, 9.533, 13.037], [5.354, 0.035, 6.003], [4.161, 9.181, 11.854], [2.321, 7.546, 5.966], [5.474, 4.729, 22.709], [4.451, 10.555, 18.787], [4.067, 4.701, 26.534], [6.512, 8.196, 26.581], [8.354, 1.229, 22.898], [6.832, 6.444, 24.769], [7.949, 1.196, 25.049], [10.265, 9.148, 18.379], [4.111, 6.44, 24.573], [10.805, 1.371, 22.511], [10.754, 8.257, 22.653], [9.366, 9.943, 24.572], [7.949, 4.695, 25.055], [9.32, 8.196, 26.53], [4.066, 1.196, 26.524], [2.7, 8.193, 25.051], [6.507, 1.191, 26.574], [6.615, 8.401, 17.193], [5.4, 1.007, 22.333], [8.668, 3.284, 20.566], [9.617, 10.079, 22.442], [10.264, 4.93, 13.779], [9.313, 1.198, 26.526], [3.699, 7.682, 20.671], [9.798, 6.475, 22.52], [10.614, 6.443, 26.158], [5.028, 7.963, 18.439], [2.7, 4.695, 25.055], [5.365, 9.941, 26.153], [6.831, 2.946, 24.767], [1.586, 9.944, 24.771], [1.764, 8.371, 21.215], [4.302, 5.062, 15.392], [6.511, 4.691, 26.585], [8.975, 2.705, 17.195], [9.359, 2.949, 24.573], [5.363, 6.442, 26.161], [2.697, 1.196, 25.053], [4.11, 2.952, 24.574], [7.015, 4.711, 21.28], [7.952, 8.193, 25.054], [4.456, 2.898, 22.472], [1.581, 6.443, 24.764], [5.989, 3.027, 20.984], [2.947, 8.149, 22.937], [8.239, 8.264, 22.892], [9.579, 2.933, 22.498], [9.318, 4.701, 26.531], [4.113, 9.941, 24.568], [1.58, 2.944, 24.764], [2.904, 1.412, 22.95], [5.611, 8.008, 22.707], [10.748, 4.668, 22.73], [8.177, 4.561, 22.919], [1.871, 1.246, 21.161], [8.453, 6.379, 21.064], [10.612, 9.943, 26.16], [4.358, 6.381, 22.261], [1.262, 8.191, 26.581], [1.256, 1.196, 26.582], [5.362, 2.944, 26.16], [5.922, 6.336, 20.825], [1.26, 4.692, 26.581], [2.277, 8.881, 19.008], [4.069, 8.194, 26.523], [4.506, 9.686, 22.558], [10.611, 2.944, 26.158], [7.106, 7.994, 21.207], [1.168, 3.272, 20.82], [5.388, 1.18, 20.242], [6.836, 9.942, 24.761], [9.359, 6.446, 24.572], [1.647, 1.013, 18.963], [8.441, 2.41, 19.012], [2.636, 7.895, 16.217], [8.735, 9.5, 18.944], [5.117, 3.854, 14.841], [10.26, 7.545, 14.129], [7.625, 4.52, 18.47], [3.104, 10.351, 14.333], [7.752, 8.013, 18.968], [2.568, 10.335, 16.809], [9.307, 1.04, 19.239], [9.256, 6.095, 14.327], [8.928, 5.592, 15.935], [3.165, 10.079, 21.101], [5.68, 9.547, 20.649], [6.528, 3.749, 15.936], [10.569, 0.554, 16.644], [6.584, 6.326, 16.854], [6.891, 1.816, 18.93], [7.731, 10.069, 17.656], [1.424, 4.17, 12.026], [4.114, 7.885, 14.12], [0.641, 10.035, 20.988], [1.002, 3.512, 13.685], [7.603, 8.442, 15.334], [2.872, 4.622, 22.918], [5.091, 9.261, 16.243], [3.571, 8.963, 15.501], [10.421, 2.54, 14.747], [3.686, 2.193, 20.643], [5.982, 10.158, 13.598], [7.882, 5.729, 13.288], [3.221, 5.156, 20.7], [1.887, 1.733, 13.112], [7.575, 9.827, 14.3], [9.546, 1.619, 15.967], [4.127, 8.971, 19.408], [0.608, 9.858, 13.004], [0.965, 6.4, 21.073], [1.461, 10.191, 18.004], [1.756, 4.775, 21.415], [7.462, 4.933, 16.888]]}, "notes_on_the_results": {"note": "This is one small cell. Its step scatters from cell to cell by 0.6 to 1.2 V, depending on the layer, so only the mean of many is a prediction. A state's shares are as the DFT code divides it among the atoms, and another division would give other shares. In 27 of the 111 cells in the mean, cutting 3 bonds or fewer would part the two films. The other 84 have a mean shift of −0.61 ± 0.08 V."}, "run_times": ["melt and quench of 2 cells with the learned potential PET-MAD, 64 runs (186 atoms): 2,496 to 8,073 s each on 4 vCPUs (AMD EPYC, Intel Xeon).", "r²SCAN relaxation, 127 runs (186 atoms): 136 to 1,476 s each on 16 vCPUs (AMD EPYC, Intel Xeon).", "HSE06 single point, 4 runs (186 atoms): 783 to 1,793 s each on 16 vCPUs (AMD EPYC, Intel Xeon)."]}